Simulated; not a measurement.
{"formula": "C4H10ClNO3", "space_group": "P2_1", "property": "electric field gradients and quadrupole couplings", "method": {"name": "r²SCAN+rVV10", "program": "dft", "known_error": "In our tests on 74 crystals, 83 quadrupole couplings of various elements lay typically 10% from the measured ones, and within 25% four times in five, though small ones can be far off."}, "notes": ["The gradients are for atoms at rest. Vzz is the tensor's principal value of largest size. A coupling is the size of eQVzz/h, for the isotope's tabulated quadrupole moment Q (Stone, IAEA, INDC(NDS)-0833, 2021). A site's number counts its element's sites in the structure's order.", "Our tests had no ²H, and no ¹⁴N in a molecule. Where water or a CH₃, NH₃ or NH₄ group turns, a measured coupling is an average, and can be far smaller.", "The remaining notes are on the crystal's structure and ground state.", "In a crystal of molecules, the gap in r²SCAN+rVV10 was typically 35 to 45% narrower than by G₀W₀ in our tests."], "caution": "Some of these results are doubtful; see the notes after them.", "structure": {"cell": {"a": 5.193, "b": 6.337, "c": 11.38, "beta": 88.35}, "sites": [["C", "2a", 0.1765, 0, 0.2343], ["C", "2a", 0.2384, 0.1165, 0.3467], ["C", "2a", 0.2591, 0.0958, 0.5515], ["C", "2a", 0.3088, 0.7879, 0.2224], ["H", "2a", 0.0326, 0.4781, 0.7678], ["H", "2a", 0.1384, 0.2349, 0.563], ["H", "2a", 0.1237, 0.2616, 0.1282], ["H", "2a", 0.2174, 0.9781, 0.6187], ["H", "2a", 0.2531, 0.0566, 0.0558], ["H", "2a", 0.2447, 0.6855, 0.2949], ["H", "2a", 0.2523, 0.7139, 0.1399], ["H", "2a", 0.3399, 0.1958, 0.808], ["H", "2a", 0.4362, 0.2029, 0.1445], ["H", "2a", 0.4614, 0.1399, 0.5515], ["O", "2a", 0.2034, 0.995, 0.4406], ["O", "2a", 0.3073, 0.2988, 0.3483], ["O", "2a", 0.4219, 0.3246, 0.7774], ["N", "2a", 0.255, 0.139, 0.1348], ["Cl", "2a", 0.2299, 0.9122, 0.8899]], "relaxed_in": "r²SCAN+rVV10", "starting_structure": "a measured one from the Crystallography Open Database"}, "values": {"sites": {"C1": {"Vzz_1e21_V_per_m2": 3.43, "asymmetry": 0.39}, "C2": {"Vzz_1e21_V_per_m2": 3.33, "asymmetry": 0.9}, "C3": {"Vzz_1e21_V_per_m2": 5.46, "asymmetry": 0.03}, "C4": {"Vzz_1e21_V_per_m2": 3.4, "asymmetry": 0.52}, "H1": {"Vzz_1e21_V_per_m2": 2.48, "asymmetry": 0.05, "isotope": "2H", "quadrupole_coupling_size_MHz": 0.172, "highest_NQR_line_MHz": 0.131}, "H2": {"Vzz_1e21_V_per_m2": 2.74, "asymmetry": 0.1, "isotope": "2H", "quadrupole_coupling_size_MHz": 0.189, "highest_NQR_line_MHz": 0.146}, "H3": {"Vzz_1e21_V_per_m2": 2.61, "asymmetry": 0.05, "isotope": "2H", "quadrupole_coupling_size_MHz": 0.18, "highest_NQR_line_MHz": 0.138}, "H4": {"Vzz_1e21_V_per_m2": 2.79, "asymmetry": 0.1, "isotope": "2H", "quadrupole_coupling_size_MHz": 0.193, "highest_NQR_line_MHz": 0.15}, "H5": {"Vzz_1e21_V_per_m2": 2.54, "asymmetry": 0.05, "isotope": "2H", "quadrupole_coupling_size_MHz": 0.176, "highest_NQR_line_MHz": 0.134}, "H6": {"Vzz_1e21_V_per_m2": 2.63, "asymmetry": 0.07, "isotope": "2H", "quadrupole_coupling_size_MHz": 0.181, "highest_NQR_line_MHz": 0.139}, "H7": {"Vzz_1e21_V_per_m2": 2.59, "asymmetry": 0.06, "isotope": "2H", "quadrupole_coupling_size_MHz": 0.179, "highest_NQR_line_MHz": 0.137}, "H8": {"Vzz_1e21_V_per_m2": 3.5, "asymmetry": 0.17, "isotope": "2H", "quadrupole_coupling_size_MHz": 0.242, "highest_NQR_line_MHz": 0.192}, "H9": {"Vzz_1e21_V_per_m2": 2.77, "asymmetry": 0.05, "isotope": "2H", "quadrupole_coupling_size_MHz": 0.191, "highest_NQR_line_MHz": 0.146}, "H10": {"Vzz_1e21_V_per_m2": 2.78, "asymmetry": 0.11, "isotope": "2H", "quadrupole_coupling_size_MHz": 0.192, "highest_NQR_line_MHz": 0.149}, "O1": {"Vzz_1e21_V_per_m2": 15.1, "asymmetry": 0.36, "isotope": "17O", "quadrupole_coupling_size_MHz": 9.35, "highest_NQR_line_MHz": 2.74}, "O2": {"Vzz_1e21_V_per_m2": -15.0, "asymmetry": 0.07, "isotope": "17O", "quadrupole_coupling_size_MHz": 9.27, "highest_NQR_line_MHz": 2.78}, "O3": {"Vzz_1e21_V_per_m2": -16.9, "asymmetry": 0.9, "isotope": "17O", "quadrupole_coupling_size_MHz": 10.5, "highest_NQR_line_MHz": 2.81}, "N": {"Vzz_1e21_V_per_m2": 2.62, "asymmetry": 0.1, "isotope": "14N", "quadrupole_coupling_size_MHz": 1.29, "highest_NQR_line_MHz": 1.0}, "Cl": {"Vzz_1e21_V_per_m2": 1.12, "asymmetry": 0.3, "Vzz_axis": "at 29° to the line to its nearest atom, an H", "isotope": "35Cl", "quadrupole_coupling_size_MHz": 2.21, "highest_NQR_line_MHz": 1.12}}}, "ground_state": {"method": "r²SCAN+rVV10", "program": "dft", "energy_above_hull_meV_per_atom": 181, "magnetic_order": "none"}, "notes_on_the_results": {"notes": ["By Löwdin's projections, Cl's p orbital along the axis of Vzz holds 1.86 electrons, and the two across it 1.90 each on average. These counts move charge from anions to cations, so they compare only between sites with like neighbours, and to about 0.03 electron. In our tests an imbalance of under 0.2 electron followed the gradient poorly.", "Where the asymmetry is near 1, Vzz's sign and axis say little."]}, "run_times": {"this_property": ["r²SCAN+rVV10 single point with electric field gradients (38 atoms, 108 k-points): 16 s on 16 vCPUs (Intel Xeon).", "r²SCAN+rVV10 single point (38 atoms, 108 k-points): 22 s on 16 vCPUs (AMD EPYC).", "Together these used 10 vCPU-minutes."]}}